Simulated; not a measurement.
{"material": "amorphous Zr₇₉Sr₁₃Sc₈ oxide", "family": "amorphous high-κ oxides", "design": {"base": "Zr", "second": "Sc", "second_percent": 8, "third": "Sr", "third_percent": 13, "fourth": null, "fourth_percent": 0, "nitrogen": 0}, "nominal_atomic_percent": {"O": 64.66, "Sc": 2.83, "Sr": 4.59, "Zr": 27.92}, "method": "One cell of this glass, which learned potentials quenched from the melt and DFT then relaxed. One cell's values scatter about the glass's. Springs kept the hot anions from pairing. So fast a quench leaves more disorder than a real glass has, and the composition may really crystallise or unmix. VASP then calculated the cells in r²SCAN+rVV10 at one k-point, without spin. A cell counts as relaxed if no force is over 0.15 eV/Å. A learned potential proposes how the ions follow a strain or a field, and directions in which it slides are pinned. That can leave one cell's modulus a fifth too high. The moduli are Voigt's averages, an upper bound. Neighbours are counted within 1.32 times the cation's usual distance to its three nearest anions, and their means are over the cations. The mean bond length averages each kind of bond's median. The formation energy is from the elements' crystals and molecules, whose runs had their own cutoff and k-meshes, with no correction. The electrons' responses are plain r²SCAN's. The spectrum is of independent electrons on a finer mesh, with the empty bands raised by HSE06's shift. Tauc's line is fitted where α is 30,000 to 200,000 per cm, and no gap is given where it ends well below the cells' lowest transitions. The index is at 633 nm, from ε∞ in a finite field, with that spectrum's dispersion.", "check_against_measurements": {"summary": "Against measurements on dense films and bulk glasses of oxides and oxynitrides, this method's mean error, and its root-mean-square error in a change, were: density 1% low and 5% (45 cases); Young's modulus 18% low and 21% (29 cases); index 1% high and 3% (34 cases); dielectric constant κ 3% low and 37% (76 cases); Tauc gap 13% low and 23% (31 cases, and 1 with no value). Over amorphous materials of all sorts, they were 1% high and 2% for 50 bond lengths, and 1% high and 13% for 53 coordination numbers. No formation energy or thermal conductivity was compared.", "properties": {"density": {"bar": "met", "least_change_taken_as_resolved": "12%"}, "Young's modulus": {"bar": "missed, with an error in a change of 21% (23% among films), against a bar of 11% and 64% for predicting no change", "least_change_taken_as_resolved": "26%"}, "refractive index": {"bar": "missed, with an error in a change of 4.1% among films, against a bar of 3.5% and 19% for predicting no change", "least_change_taken_as_resolved": "7%"}, "dielectric constant κ": {"bar": "missed, with an error in a change of 37% (45% among films), against a bar of 15% and 90% for predicting no change", "least_change_taken_as_resolved": "57%"}, "Tauc gap": {"bar": "missed, with an error in a change of 23%, against a bar of 9% and 39% for predicting no change", "least_change_taken_as_resolved": "26%"}, "mean bond length": {"bar": "missed, with an error in a change of 2.7% among films, against a bar of 2% and 22% for predicting no change", "least_change_taken_as_resolved": "4%"}, "mean coordination number": {"bar": "missed, with an error in a change of 13% (15% among films), against a bar of 10% and 69% for predicting no change", "least_change_taken_as_resolved": "17%"}}}, "known_limit": "In the comparison with measurements, five of nine films with much La or Zr had a calculated κ of 1.6 to 1.8 times the measured one, though two of LaLuO₃ had a third too little. So a rise in κ that comes from adding either may not be real.", "atoms_in_the_cell": {"O": 64, "Sc": 2, "Sr": 5, "Zr": 28}, "density_g_per_cm3": 5.253, "youngs_modulus_gpa": 130.232, "mean_coordination": 6.743, "mean_bond_length_angstrom": 2.226, "formation_energy_ev_per_atom": -3.65, "static_dielectric_constant": 21.456, "refractive_index": 2.115, "tauc_gap_ev": 5.131, "bulk_modulus_gpa": 102.723, "shear_modulus_gpa": 50.528, "electronic_dielectric_constant": 4.326, "hse06_gap_between_levels_at_gamma_ev": 4.989, "failures": [], "structure_from_the_learned_potential": {"cubic_cell_side_angstrom": 10.925, "positions_angstrom": {"O": [[3.43, 5.974, 8.071], [8.912, 5.987, 5.086], [6.65, 6.981, 6.961], [1.909, 4.78, 10.232], [10.237, 8.087, 10.521], [10.695, 1.58, 8.198], [0.322, 5.719, 1.325], [7.061, 0.999, 3.992], [2.314, 3.401, 8.191], [0.584, 10.222, 0.454], [7.75, 2.654, 8.791], [4.695, 6.629, 10.094], [3.716, 8.351, 7.08], [1.556, 9.394, 8.632], [6.466, 4.705, 5.361], [5.25, 4.166, 7.977], [4.43, 6.73, 4.91], [8.277, 2.806, 0.594], [4.345, 2.582, 9.797], [5.855, 2.002, 1.404], [7.096, 7.627, 3.927], [0.295, 3.04, 0.72], [7.281, 10.577, 1.605], [2.93, 1.787, 5.567], [2.161, 2.496, 2.522], [7.839, 8.42, 0.351], [1.56, 1.358, 10.199], [9.959, 9.693, 7.953], [5.742, 1.634, 6.512], [3.039, 8.173, 3.112], [8.148, 5.87, 1.481], [0.851, 3.875, 5.364], [7.042, 9.438, 8.962], [10.5, 0.818, 5.219], [7.202, 3.452, 3.156], [4.655, 2.993, 3.862], [3.765, 4.352, 0.942], [9.413, 7.248, 7.579], [9.031, 9.616, 3.271], [3.427, 4.413, 6.031], [8.595, 2.764, 6.065], [7.656, 6.493, 9.587], [5.46, 8.203, 1.228], [10.133, 4.786, 10.001], [1.474, 9.48, 5.582], [9.589, 4.441, 3.037], [3.124, 10.81, 1.012], [5.853, 0.609, 10.07], [1.528, 6.794, 5.794], [2.15, 7.712, 0.002], [7.515, 9.694, 5.853], [1.109, 6.819, 8.367], [10.851, 4.172, 7.669], [9.244, 10.591, 10.247], [0.206, 8.583, 2.401], [5.118, 9.495, 4.073], [10.15, 8.448, 5.347], [4.333, 9.47, 9.768], [5.814, 5.748, 2.458], [9.952, 0.737, 1.979], [1.516, 10.757, 3.021], [3.56, 0.631, 8.064], [2.272, 5.102, 3.246], [6.044, 4.481, 10.855]], "Sc": [[0.483, 6.481, 10.361], [7.842, 1.569, 2.119]], "Sr": [[8.404, 4.857, 7.919], [0.128, 6.315, 3.76], [3.92, 0.61, 3.326], [5.353, 10.019, 7.281], [8.234, 0.569, 7.794]], "Zr": [[3.176, 7.887, 9.103], [4.05, 4.69, 9.711], [3.926, 2.415, 7.219], [6.745, 2.702, 5.143], [5.136, 5.738, 6.611], [0.201, 10.709, 9.36], [1.839, 4.353, 1.459], [6.556, 2.57, 10.252], [9.486, 4.396, 1.027], [1.692, 5.145, 7.098], [1.996, 9.03, 1.544], [0.952, 1.131, 1.444], [7.149, 9.918, 3.897], [5.301, 3.749, 2.124], [7.795, 5.396, 3.536], [8.234, 7.693, 5.882], [8.658, 8.258, 9.272], [6.26, 9.713, 10.88], [5.109, 7.567, 3.148], [6.538, 6.508, 0.289], [0.598, 3.243, 9.437], [10.872, 10.074, 4.188], [9.513, 9.609, 1.167], [2.929, 8.125, 5.262], [3.693, 0.646, 10.035], [2.636, 3.45, 4.415], [0.34, 8.354, 7.128], [10.555, 2.496, 6.258]]}}, "structure_relaxed_by_dft": {"cubic_cell_side_angstrom": 10.908, "positions_angstrom": {"O": [[3.443, 5.966, 8.056], [8.902, 5.99, 5.072], [6.643, 6.989, 6.949], [1.899, 4.772, 10.223], [10.216, 8.067, 10.52], [10.696, 1.579, 8.169], [0.318, 5.71, 1.33], [6.995, 0.975, 3.968], [2.324, 3.418, 8.19], [0.587, 10.203, 0.45], [7.784, 2.648, 8.779], [4.69, 6.624, 10.089], [3.725, 8.352, 7.091], [1.556, 9.376, 8.626], [6.462, 4.696, 5.359], [5.25, 4.138, 7.977], [4.391, 6.703, 4.921], [8.264, 2.793, 0.596], [4.328, 2.579, 9.804], [5.857, 1.983, 1.375], [7.058, 7.613, 3.92], [0.282, 3.029, 0.724], [7.254, 10.553, 1.606], [2.897, 1.786, 5.554], [2.155, 2.496, 2.525], [7.815, 8.398, 0.339], [1.56, 1.363, 10.189], [9.945, 9.681, 7.941], [5.723, 1.621, 6.5], [3.021, 8.144, 3.1], [8.128, 5.859, 1.478], [0.865, 3.902, 5.346], [7.038, 9.433, 8.935], [10.474, 0.816, 5.21], [7.193, 3.432, 3.144], [4.662, 2.973, 3.854], [3.76, 4.357, 0.941], [9.409, 7.24, 7.558], [8.983, 9.571, 3.28], [3.45, 4.396, 6.027], [8.582, 2.751, 6.028], [7.64, 6.485, 9.557], [5.455, 8.208, 1.262], [10.113, 4.788, 9.983], [1.467, 9.49, 5.581], [9.576, 4.431, 3.038], [3.128, 10.79, 1.018], [5.852, 0.614, 10.016], [1.555, 6.822, 5.794], [2.144, 7.697, 0.001], [7.518, 9.697, 5.824], [1.118, 6.803, 8.361], [10.844, 4.17, 7.651], [9.228, 10.562, 10.236], [0.198, 8.584, 2.402], [5.037, 9.441, 4.199], [10.148, 8.429, 5.333], [4.327, 9.464, 9.772], [5.791, 5.724, 2.46], [9.934, 0.713, 2.011], [1.522, 10.741, 3.016], [3.54, 0.627, 8.049], [2.292, 5.109, 3.233], [6.04, 4.471, 10.847]], "Sc": [[0.482, 6.474, 10.348], [7.831, 1.549, 2.118]], "Sr": [[8.396, 4.851, 7.895], [0.147, 6.333, 3.757], [3.892, 0.599, 3.368], [5.368, 10.011, 7.243], [8.244, 0.577, 7.74]], "Zr": [[3.187, 7.877, 9.096], [4.038, 4.674, 9.697], [3.913, 2.407, 7.211], [6.722, 2.687, 5.119], [5.128, 5.734, 6.604], [0.203, 10.696, 9.34], [1.836, 4.345, 1.453], [6.549, 2.565, 10.219], [9.471, 4.391, 1.021], [1.698, 5.153, 7.072], [2.004, 9.022, 1.536], [0.941, 1.127, 1.448], [7.095, 9.874, 3.871], [5.298, 3.726, 2.099], [7.785, 5.384, 3.532], [8.227, 7.697, 5.869], [8.648, 8.254, 9.249], [6.248, 9.709, 10.856], [5.067, 7.511, 3.148], [6.529, 6.51, 0.279], [0.6, 3.237, 9.419], [10.835, 10.058, 4.173], [9.497, 9.569, 1.164], [2.964, 8.195, 5.255], [3.684, 0.645, 10.026], [2.65, 3.465, 4.402], [0.359, 8.333, 7.115], [10.552, 2.507, 6.227]]}}, "run_times": ["melt and quench on the learned potential PET-MAD-S 1.6 (with VASP's single points, to correct its pressure), 6 runs (99 to 102 atoms): 7,172 to 13,243 s each on 4 vCPUs (AMD EPYC).", "r²SCAN+rVV10 relaxation in VASP, 6 runs (99 to 102 atoms): 443 to 1,655 s each on 16 vCPUs (AMD EPYC, Intel Xeon).", "r²SCAN response to a field in VASP, 4 runs (99 to 102 atoms): 2,464 to 3,485 s each on 16 vCPUs (AMD EPYC).", "r²SCAN+rVV10 force constants in VASP, 4 runs (99 to 102 atoms): 603 to 1,077 s each on 16 vCPUs (AMD EPYC, Intel Xeon).", "r²SCAN+rVV10 elastic constants in VASP, 6 runs (99 to 102 atoms): 804 to 2,061 s each on 16 vCPUs (AMD EPYC, Intel Xeon).", "HSE06 levels in VASP, 4 runs (99 to 102 atoms): 260 to 589 s each on 16 vCPUs (AMD EPYC, Intel Xeon).", "r²SCAN optical spectrum in VASP, 4 runs (99 to 102 atoms): 1,058 to 1,668 s each on 16 vCPUs (AMD EPYC)."]}